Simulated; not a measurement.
{"formula": "Na2Al2Se3", "space_group": "C2/m", "property": "electric field gradients and quadrupole couplings", "method": {"name": "r²SCAN", "program": "dft", "known_error": "In our tests on 74 crystals, 83 quadrupole couplings of various elements lay typically 10% from the measured ones, and within 25% four times in five, though small ones can be far off."}, "notes": ["The gradients are for atoms at rest. Vzz is the tensor's principal value of largest size. A coupling is the size of eQVzz/h, for the isotope's tabulated quadrupole moment Q (Stone, IAEA, INDC(NDS)-0833, 2021). A site's number counts its element's sites in the structure's order.", "The remaining notes are on the crystal's structure and ground state.", "The gap in r²SCAN is typically 20 to 30% too narrow, by our tests."], "caution": "Some of these results are doubtful; see the notes after them.", "values": {"sites": {"Na1": {"Vzz_1e21_V_per_m2": -0.57, "asymmetry": 0.13, "isotope": "23Na", "quadrupole_coupling_size_MHz": 1.44, "highest_NQR_line_MHz": 0.723}, "Na2": {"Vzz_1e21_V_per_m2": -0.5, "asymmetry": 0.04, "isotope": "23Na", "quadrupole_coupling_size_MHz": 1.25, "highest_NQR_line_MHz": 0.625}, "Na3": {"Vzz_1e21_V_per_m2": -0.29, "asymmetry": 0.96, "isotope": "23Na", "quadrupole_coupling_size_MHz": 0.741, "highest_NQR_line_MHz": 0.423}, "Al": {"Vzz_1e21_V_per_m2": -3.59, "asymmetry": 0.03, "Vzz_axis": "towards a neighbouring Al", "isotope": "27Al", "quadrupole_coupling_size_MHz": 12.7, "highest_NQR_line_MHz": 3.82}, "Se1": {"Vzz_1e21_V_per_m2": -11.6, "asymmetry": 0.95}, "Se2": {"Vzz_1e21_V_per_m2": -11.8, "asymmetry": 0.94}}}, "structure": {"cell": {"a": 6.84, "b": 11.843, "c": 8.715, "beta": 105.11}, "sites": [["Na", "2a", 0, 0, 0], ["Na", "2d", 0, 0.5, 0.5], ["Na", "4g", 0, 0.3388, 0], ["Al", "8j", 0.0498, 0.1673, 0.6506], ["Se", "4i", 0.2453, 0, 0.764], ["Se", "8j", 0.2397, 0.1715, 0.2338]], "relaxed_in": "r²SCAN", "starting_structure": "a guess, made by putting other elements into another crystal's structure, and relaxing or resizing it with learned potentials"}, "ground_state": {"method": "r²SCAN", "program": "dft", "energy_above_hull_meV_per_atom": 15, "magnetic_order": "none"}, "notes_on_the_results": {"notes": ["Among the atoms of Al, Vzz lies along 2 different directions.", "By Löwdin's projections, Al's p orbital along the axis of Vzz holds 0.79 electrons, and the two across it 0.50 each on average. These counts move charge from anions to cations, so they compare only between sites with like neighbours, and to about 0.03 electron. In our tests such counts followed large changes of a gradient, but not always those of about 10%.", "Where the asymmetry is near 1, Vzz's sign and axis say little."]}, "run_times": {"this_property": ["r²SCAN single point with electric field gradients (14 atoms, 135 k-points): 11 s on 16 vCPUs (Intel Xeon).", "r²SCAN single point (14 atoms, 135 k-points): 13 s on 16 vCPUs (Intel Xeon).", "Together these used 6.4 vCPU-minutes."]}}